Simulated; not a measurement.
{"formula": "Rb2KAgCl4", "space_group": "Cmcm", "property": "electric field gradients and quadrupole couplings", "method": {"name": "r²SCAN+rVV10", "program": "dft", "known_error": "In our tests on 74 crystals, 83 quadrupole couplings of various elements lay typically 10% from the measured ones, and within 25% four times in five, though small ones can be far off."}, "notes": ["The gradients are for atoms at rest. Vzz is the tensor's principal value of largest size. A coupling is the size of eQVzz/h, for the isotope's tabulated quadrupole moment Q (Stone, IAEA, INDC(NDS)-0833, 2021). A site's number counts its element's sites in the structure's order.", "The remaining notes are on the crystal's structure and ground state.", "r²SCAN+rVV10 puts Cu's and Ag's filled d levels too high, so such a compound's gap is typically 1 to 2 eV too narrow, and can close."], "caution": "Some of these results are doubtful; see the notes after them.", "structure": {"cell": {"a": 4.398, "b": 14.451, "c": 15.841}, "sites": [["Rb", "8f", 0, 0.3616, 0.056], ["K", "4c", 0, 0.1124, 0.25], ["Ag", "4c", 0, 0.8446, 0.25], ["Cl", "4a", 0, 0, 0], ["Cl", "4c", 0, 0.4431, 0.25], ["Cl", "8f", 0, 0.2822, 0.6347]], "relaxed_in": "r²SCAN+rVV10", "starting_structure": "a calculated one from the Alexandria database"}, "values": {"sites": {"Rb": {"Vzz_1e21_V_per_m2": 2.57, "asymmetry": 0.71, "isotope": "87Rb", "quadrupole_coupling_size_MHz": 8.28, "highest_NQR_line_MHz": 4.47}, "K": {"Vzz_1e21_V_per_m2": -0.95, "asymmetry": 0.26, "isotope": "39K", "quadrupole_coupling_size_MHz": 1.39, "highest_NQR_line_MHz": 0.7}, "Ag": {"Vzz_1e21_V_per_m2": -2.52, "asymmetry": 0.4}, "Cl1": {"Vzz_1e21_V_per_m2": 1.3, "asymmetry": 0.91, "Vzz_axis": "along c", "isotope": "35Cl", "quadrupole_coupling_size_MHz": 2.58, "highest_NQR_line_MHz": 1.45}, "Cl2": {"Vzz_1e21_V_per_m2": 7.9, "asymmetry": 0.82, "Vzz_axis": "along a", "isotope": "35Cl", "quadrupole_coupling_size_MHz": 15.6, "highest_NQR_line_MHz": 8.64}, "Cl3": {"Vzz_1e21_V_per_m2": 5.5, "asymmetry": 0.01, "Vzz_axis": "towards a neighbouring Ag", "isotope": "35Cl", "quadrupole_coupling_size_MHz": 10.9, "highest_NQR_line_MHz": 5.43}}}, "ground_state": {"method": "r²SCAN+rVV10", "program": "dft", "energy_above_hull_meV_per_atom": 61, "magnetic_order": "none"}, "notes_on_the_results": {"notes": ["By Löwdin's projections, Cl1's p orbital along the axis of Vzz holds 1.95 electrons, and the two across it 1.94 each on average; Cl2's p orbital along the axis of Vzz holds 1.83 electrons, and the two across it 1.93 each on average; Cl3's p orbital along the axis of Vzz holds 1.86 electrons, and the two across it 1.94 each on average. These counts move charge from anions to cations, so they compare only between sites with like neighbours, and to about 0.03 electron. In our tests an imbalance of under 0.2 electron followed the gradient poorly.", "Where the asymmetry is near 1, Vzz's sign and axis say little."]}, "run_times": {"this_property": ["r²SCAN+rVV10 single point with electric field gradients (16 atoms, 80 k-points): 12 s on 16 vCPUs (Intel Xeon).", "r²SCAN+rVV10 single point (16 atoms, 80 k-points): 10 s on 16 vCPUs (AMD EPYC).", "Together these used 5.9 vCPU-minutes."]}}